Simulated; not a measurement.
{"fragment": "CH3CHCH", "formula": "C3H5", "face": "tetragonal MoSi₂(112)", "about": "Part of a network of reactions for the thermal atomic layer deposition of MoSi2 on itself. The slab was cut from the crystal at rev-vdW-DF2's lattice (a = 3.215, c = 7.867 Å), and is 8.3 Å thick, with its lowest 57% of atoms held and Si outermost. In rev-vdW-DF2 it had the lowest surface energy of 19 endings of 9 low-index faces that aren't polar, each in its smallest cell, at chemical potentials midway between those of the film's equilibria with its two neighbouring solids. In rev-vdW-DF2's tests of this slab with Cl, CO and an adatom, a finer k-mesh than the energies' moved an energy of adsorption by up to 0.02 eV (1.8%), a wider cell (where the site was the same) by 0.03 eV (2.3%), and more held layers by 0.09 eV (7.4%), where the percentages are of those energies' mean size. Its outer atoms shift off their symmetric places, in patterns that lie within 0.02 eV a cell of one another. The film is taken to be this form of the crystal, though it may grow in another, or be amorphous.", "method": "Plane-wave PAW DFT. rev-vdW-DF2 made the structures and vibrations, from starts that learned potentials proposed, and r²SCAN+rVV10, optB88-vdW and RPBE are single points on those structures. optB88-vdW is close kin to rev-vdW-DF2, so their agreement shows little, and RPBE has no dispersion, so it binds large fragments too weakly. A star marks what is adsorbed. Each fragment is alone in its cell on a clean face, where a film that grows is crowded and rough. Energies are electronic, with no zero-point energy unless they say so. The slab is Mo24Si60, with its lowest 48 atoms held, in a cell of 1.24 nm² by 25 Å, with a dipole correction. Its k-mesh is 2×2 shifted for structures and 3×3 for energies, which are extrapolated from a Gaussian smearing of 0.2 eV. Each energy had a search for lower electronic states. rev-vdW-DF2's also tested for a magnet, and the other methods have spin only where it found one. Free molecules and solids were relaxed in rev-vdW-DF2 too, in cells and meshes of their own, and each method has one cutoff for them and the slab. Atoms count as bonded within 1.22 times the sum of their covalent radii plus 0.1 Å, and hollows of different stacking aren't told apart. Wavenumbers are with the slab held still, so by the reduced mass the stretch of a bond to one of its atoms is too low, by up to about half where that atom is much the lighter.", "search": "The learned potential PET-MAD relaxed 112 starts, which were made by docking it at random sites. It then tried 64 changes to the lowest. Another learned potential relaxed 144 more starts. DFT relaxed 5 of the proposed structures.", "known_errors": ["Against 9 binding energies of H, O and small molecules on Ru, Rh and Ir, derived from measurements, the mean absolute error was 0.33 eV (29% of the mean size) in rev-vdW-DF2, 0.49 (43%) in r²SCAN+rVV10, 0.33 (29%) in optB88-vdW and 0.29 (25%) in RPBE. In rev-vdW-DF2, all of them were too strong. RPBE's error is mostly that of NH₃ and two alkanes, which it binds too weakly or not at all. In rev-vdW-DF2, 7 differences between them of over 0.2 eV (0.61 on average) were 25% off, and 100% had the right sign. So rev-vdW-DF2 missed our pass mark (0.2 eV and 25%, with differences under 50% off and 85% right in sign). Trends between faces are barely tested. No measured case had a halogen, a precursor or a large ligand, or was on Mo or a compound.", "A random 75 early fragments were searched again, about three times as hard and from another seed. In rev-vdW-DF2 that found a state over 0.1 eV lower (3% of a mean formation energy) in 6 of them, by at most 0.8 eV. The larger ones among them had had about 50 to 65 starts on PET-MAD, where later ones have 112."], "formation_energy_eV": {"reaction": "3 CH4(g) → CH3CHCH* + 3.5 H2(g)", "rev-vdW-DF2": 2.16, "r²SCAN+rVV10": 2.41, "optB88-vdW": 2.08, "RPBE": 2.76, "range": "0.68 eV, 29% of their mean size (0.33 eV without RPBE)", "signs": "agree"}, "in_rev-vdW-DF2": {"bonded": "C to 1 Si", "bonds_to_the_slab_Å": {"C1–Si(s)": [1.87]}, "own_bonds_Å": {"C1–H2": 1.1, "C1–C3": 1.34, "C3–H4": 1.1, "C3–C5": 1.49, "C5–H6": 1.1, "C5–H7": 1.1, "C5–H8": 1.1}, "bader_charge_e": -0.67, "bader_charges_e": {"C1": -0.74, "H2": 0.02, "C3": -0.03, "H4": 0.01, "C5": 0.03, "H6": 0.01, "H7": 0.01, "H8": 0.01}, "work_function_eV": {"clean": 4.58, "with_it": 4.24}, "largest_move_of_a_slab_atom_Å": 0.16, "poses_and_their_eV_above_it_on_the_structures_mesh": [["C to 1 Si", 0.0], ["C to 1 Si", 0.05], ["C to 1 Mo and 1 Si; C to 1 Si", 0.16], ["C to 2 Si; C to 1 Si", 0.25]], "structure_Å": "C1 0.00 0.00 2.02; H2 -0.60 -0.77 2.53; C3 0.63 0.93 2.76; H4 1.22 1.70 2.25; C5 0.59 1.03 4.25; H6 -0.02 0.23 4.70; H7 1.61 0.96 4.67; H8 0.19 2.00 4.57; Si(s) 0.08 -0.05 0.16"}, "run_times": ["a search for a fragment's poses with the learned potential PET-MAD (92 atoms): 586 s on 16 vCPUs (AMD EPYC).", "relaxations with a learned potential, and not DFT (92 atoms): 19 s on one shared H100.", "rev-vdW-DF2 relaxation of a slab, 6 runs (84 to 92 atoms): 23 to 272 s each on 16 vCPUs (AMD EPYC).", "rev-vdW-DF2 single point on a slab, with a search for lower electronic states, 3 runs (84 to 92 atoms): 16 to 331 s each on 16 vCPUs (AMD EPYC).", "r²SCAN+rVV10 single point on a slab, with a search for lower electronic states, 2 runs (84 to 92 atoms): 92 to 252 s each on 16 vCPUs (AMD EPYC).", "optB88-vdW single point on a slab, with a search for lower electronic states, 2 runs (84 to 92 atoms): 29 to 79 s each on 16 vCPUs (AMD EPYC).", "RPBE single point on a slab, with a search for lower electronic states, 2 runs (84 to 92 atoms): 41 to 45 s each on 16 vCPUs (AMD EPYC).", "rev-vdW-DF2 force constants of an adsorbate by finite differences in the DFT code, 2 runs (92 atoms): 374 to 427 s each on 16 vCPUs (AMD EPYC)."]}